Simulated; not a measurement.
{"formula": "Sr2LaTaO6", "space_group": "P2_1/c", "property": "Seebeck coefficient against doping and temperature", "of": {"carriers": "electrons"}, "method": {"name": "Boltzmann equation at a constant relaxation time, on HSE06's bands with spin–orbit coupling, as our own script fitted them to its levels and r²SCAN's", "program": "The DFT code and BoltzTraP2 26.3.1", "known_error": "In our only tests with gaps over 1 eV in r²SCAN, on three oxides and TiCoSb, whose gaps reach 2.2 eV, it fell short of all 14 measured coefficients, typically by a third. Our checks add no k-points between the lines that a note describes, so a value can occasionally be off by several times what they show, above all where many bands cross near an edge, as in a supercell."}, "notes": ["Each mass is that of one parabolic band with as many electrons and the same conductivity or Seebeck coefficient.", "The values without an axis are for grains of all orientations side by side. In so low a symmetry the axes are the conductivity's principal ones, which are found anew at each doping and temperature.", "While one sign of carrier conducts, the coefficient depends on how the relaxation time changes with energy, and not on its length. The second set of values has scattering in proportion to the density of states, which in doped crystals missed measurements by more, nearly always falling short, and sometimes had the wrong sign.", "Doping only moves the Fermi level in the static crystal's bands, which is crude at 10²¹ per cm³. Phonon drag and polarons are left out, and whether the crystal can be so doped or so heated isn't calculated.", "The remaining notes are on the crystal's structure and ground state.", "In a wide-gap oxide of Ti, V, Nb, Ta, Mo or W, the gap in r²SCAN is typically 0 to 15% below the measured edge of absorption, by our tests."], "structure": {"cell": {"a": 5.889, "b": 6.069, "c": 10.254, "beta": 124.73}, "sites": [["Sr", "4e", 0.2606, 0.0467, 0.7475], ["La", "2a", 0, 0, 0], ["Ta", "2d", 0.5, 0, 0.5], ["O", "4e", 0.1748, 0.0415, 0.2751], ["O", "4e", 0.2741, 0.6826, 0.048], ["O", "4e", 0.3829, 0.2286, 0.0601]], "relaxed_in": "r²SCAN", "starting_structure": "a calculated one from the Alexandria database"}, "values": {"net_doping_per_cm3": [1e+18, 1e+19, 1e+20, 1e+21], "seebeck_coefficient_microvolt_per_K": {"300 K": [-470, -276, -114, -80], "600 K": [-603, -407, -232, -128], "900 K": [-700, -503, -315, -162]}, "seebeck_coefficient_with_scattering_by_density_of_states_microvolt_per_K": {"300 K": [-416, -223, -62, -11], "600 K": [-507, -310, -126, -32], "900 K": [-577, -379, -190, -64]}, "seebeck_coefficient_by_axis_microvolt_per_K": {"best conducting": {"300 K": [-469, -275, -112, -79], "600 K": [-598, -402, -226, -128], "900 K": [-696, -499, -312, -164]}, "second": {"300 K": [-472, -278, -117, -80], "600 K": [-607, -411, -236, -126], "900 K": [-702, -504, -316, -159]}, "third": {"300 K": [-470, -276, -115, -82], "600 K": [-606, -410, -236, -131], "900 K": [-704, -507, -318, -165]}}, "conductivity_over_relaxation_time_1e18_per_ohm_m_s": {"300 K": [0.032, 0.32, 2.9, 22], "600 K": [0.028, 0.28, 2.6, 22], "900 K": [0.024, 0.24, 2.3, 21]}, "conductivity_over_relaxation_time_by_axis_1e18_per_ohm_m_s": {"best conducting": {"300 K": [0.039, 0.38, 3.5, 24], "600 K": [0.033, 0.32, 3.0, 24], "900 K": [0.028, 0.27, 2.7, 23]}, "second": {"300 K": [0.03, 0.3, 2.8, 23], "600 K": [0.026, 0.26, 2.5, 21], "900 K": [0.023, 0.23, 2.3, 20]}, "third": {"300 K": [0.028, 0.27, 2.5, 20], "600 K": [0.024, 0.24, 2.3, 19], "900 K": [0.021, 0.21, 2.1, 19]}}, "fermi_level_above_the_conduction_band_bottom_eV": {"300 K": [-0.08, -0.01, 0.08, 0.25], "600 K": [-0.22, -0.1, 0.04, 0.23], "900 K": [-0.4, -0.22, -0.03, 0.2]}, "conductivity_mass_in_electron_masses": {"300 K": [0.88, 0.89, 0.96, 1.3], "600 K": [1.0, 1.0, 1.1, 1.3], "900 K": [1.2, 1.2, 1.2, 1.4]}, "seebeck_mass_in_electron_masses": {"300 K": [0.84, 0.84, 0.91, 2.8], "600 K": [1.2, 1.2, 1.4, 2.5], "900 K": [1.7, 1.7, 1.8, 2.3]}, "highest_power_factor_over_relaxation_time_1e10_W_per_m_K2_s": {"300 K": 14, "600 K": 36, "900 K": 54}, "doping_at_that_power_factor_per_cm3": {"300 K": 1e+21, "600 K": 1e+21, "900 K": 1e+21}, "seebeck_coefficient_at_that_power_factor_microvolt_per_K": {"300 K": -80, "600 K": -128, "900 K": -162}, "with_a_coefficient_of_at_least_100_microvolt_per_K": {"highest_power_factor_over_relaxation_time_1e10_W_per_m_K2_s": {"300 K": 3.9}, "doping_at_that_power_factor_per_cm3": {"300 K": 1e+20}, "seebeck_coefficient_at_that_power_factor_microvolt_per_K": {"300 K": -101}}, "gap_of_these_bands_eV": 5.3}, "ground_state": {"method": "r²SCAN", "program": "dft", "energy_above_hull_meV_per_atom": 5, "magnetic_order": "none"}, "notes_on_the_results": {"notes": ["The bands are r²SCAN's, corrected by a fit to HSE06's own levels at 38 k-points. Near the edges the fit misses a point that is left out of it by about 3 meV, on average.", "The bands have a gap of 5.30 eV, against a gap of 4.28 eV in r²SCAN with spin–orbit coupling. HSE06 places f bands only roughly, so these results would be unreliable if the narrow f bands of La lay near a band edge, which this calculation doesn't tell.", "Within 0.3 eV of their bottom, the conduction bands have minima at Γ (one valley), at Γ (one valley, 0.18 eV higher), at the zone-boundary point k = (0.5, 0.5, −0.5) (one valley, 0.21 eV higher) and at the zone-boundary point k = (0.5, 0.5, −0.5) (one valley, 0.25 eV higher). Here k is in the reciprocal axes of the conventional cell. Valleys with a barrier of under 15 meV between them count as one. Where two bands cross, the interpolation can make the crossing look like a valley.", "The sums count the calculated bands' states within 1.2 eV of the band edges, with BoltzTraP2's limit on the Fermi function's argument (fd._FD_XMAX) set to 60. For the second set, our script finds the mean squared velocity at each energy in bins of 0.005 meV, on up to eight randomly shifted k-meshes.", "BoltzTraP2 interpolated the bands from 1,202 k-points that symmetry leaves distinct, and misses further points near the edges by about 1 meV. The crystal's lattice planes lie up to 8.4 Å apart, so each k-point near a band edge was put on a line of 16 across the zone, at right angles to those planes. As a check, the sums were repeated with lines of half as many, and with a Fourier series that is smoother from one line to the next, each time with other random shifts. That changes the given tables of Seebeck coefficients and conductivities by 1% or less, with a coefficient's size taken as at least 86 μV/K and at most 500.", "The highest power factor is sought among the dopings of 10¹⁷ to 10²¹ per cm³ that give the coefficient the carriers' own sign, and leave the Fermi level within 0.5 eV of the gap. At 300, 600 and 900 K it is still rising at one of those limits. At 300 K its coefficient is under 100 μV/K in size, so the carriers' own conduction of heat would leave a poor thermoelectric."]}, "run_times": {"this_property": ["r²SCAN+SOC single point with band energies, 6 runs (20 atoms, 36 k-points): from 10 s (bands at 8 k-points) to 81 s (bands at 86 k-points) on 16 vCPUs (AMD EPYC), summing to 3.5 min.", "Gaussian-process model of a hybrid's correction to the bands, 3 runs: 1 to 3 s each on 4 vCPUs (AMD EPYC), summing to 6 s.", "HSE06+SOC single point with band energies, 3 runs (20 atoms, 18 k-points, light settings): from 79 s to 97 s (both of those: bands at 9 k-points) on 32 vCPUs (AMD EPYC), summing to 4.3 min.", "r²SCAN+SOC single point with band energies, 12 runs (20 atoms, 36 k-points): from 43 s (bands at 85 k-points) to 3.0 min (bands at 84 k-points) on 16 vCPUs (Intel Xeon), summing to 19 min.", "BoltzTraP2, band interpolation and Boltzmann transport, 3 runs (20 atoms, 24 bands): from 45 s (608 irreducible k-points) to 60 s (1,202 irreducible k-points) on 4 vCPUs (AMD EPYC), summing to 2.5 min.", "BoltzTraP2, band interpolation and search for valleys (20 atoms, 24 bands, 194 irreducible k-points): 5 s on 4 vCPUs (AMD EPYC).", "Together these used 8.5 vCPU-hours."]}}